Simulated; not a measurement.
{"formula": "YMnS3", "space_group": "Pnma", "property": "relaxed structure and formation energy", "method": {"name": "r²SCAN", "program": "dft", "known_error": "On magnetic metals in our tests, it missed measured formation enthalpies by 0.08 eV per atom and volumes by 2% on average. Its competing phases and elements may have used any of our builds. Put on one zero, their energies agreed within 0.13 meV per atom in nine of ten, but about one magnetic run in fifty ended in another state."}, "notes": ["A learned potential took the relaxation's first steps, and DFT finished it. No distortion of lower symmetry was looked for, except any that an order of spins or orbitals brings, so the crystal may be unstable against one.", "The hull is built from a list of measured and predicted phases of these elements, in the same method. Most of those were relaxed by a learned potential and then loosely by DFT, which in a few left the potential's cell as it was.", "In our tests the cohesive energies of 22 transition metals missed by 0.4 eV per atom on average, and a compound carries its elements' errors in proportion.", "A label such as S1 counts that element's sites, in the structure's order.", "Our list of phases has no other structure of this formula, so none was compared.", "r²SCAN can give a metal moments that are too large, or that the real one lacks, and can choose the wrong order."], "caution": "Some of these results are doubtful; see the notes after them.", "structure": {"cell": {"a": 7.06, "b": 8.928, "c": 6.213}, "sites": [["Y", "4c", 0.1117, 0.25, 0.4582], ["Mn", "4a", 0, 0, 0], ["S", "4c", 0.4681, 0.25, 0.6303], ["S", "8d", 0.1735, 0.5576, 0.6848]], "relaxed_in": "r²SCAN", "before_relaxation": {"source": "a calculated one from the Alexandria database", "space_group": "Pnma", "cell": {"a": 6.975, "b": 8.983, "c": 6.227}, "sites": [["Y", "4c", 0.111, 0.25, 0.4577], ["Mn", "4a", 0, 0, 0], ["S", "4c", 0.4731, 0.25, 0.627], ["S", "8d", 0.1774, 0.5567, 0.6833]]}}, "values": {"formation_energy_eV_per_atom": -1.648, "energy_above_hull_meV_per_atom": 15, "cohesive_energy_eV_per_atom": 4.89, "band_gap_eV": 0.0, "states_at_fermi_level_per_eV_per_atom": 0.11, "unenhanced_sommerfeld_coefficient_mJ_per_K2_per_mol_of_atoms": 0.26, "density_g_per_cm3": 4.07, "volume_Å3_per_atom": 19.58, "magnetic_order": "ferromagnetic", "kind_of_order_is_decided_in_this_method": true, "net_moment_μB_per_formula_unit": 4.0, "dimensions_of_bonding": 3, "is_polar": false, "nearest_neighbours_Å": {"Mn–S": 2.37, "Y–S": 2.73}, "neighbours": {"Y": "8 S at 2.73 to 3.12 Å [1 more S at 3.79 Å]", "Mn": "6 S (2 at 2.37, 2 at 2.38 and 2 at 2.63 Å) [MnS₆ octahedron, uneven bonds]", "S1": "2 Mn at 2.38 Å (139° apart) and 2 Y at 2.73 and 2.75 Å", "S2": "2 Mn at 2.37 and 2.63 Å and 3 Y (1 at 2.79, 1 at 2.85 and 1 at 3.12 Å)"}, "shortest_distances_of_other_pairs_Å": {"Y–Mn": 3.54}, "lowest_mixture_of_other_formulas": [{"formula": "Y2S3", "space_group": "Ia-3", "share_of_atoms": 0.5, "formation_energy_eV_per_atom": -2.408, "structure_is_by_analogy": true}, {"formula": "MnS2", "space_group": "P-3m1", "share_of_atoms": 0.3, "formation_energy_eV_per_atom": -0.782, "structure_is_by_analogy": true}, {"formula": "MnS", "space_group": "F-43m", "share_of_atoms": 0.2, "formation_energy_eV_per_atom": -1.12, "structure_is_from": "the Materials Project"}], "energy_above_that_mixture_meV_per_atom": 15}, "notes_on_the_results": {"notes": ["The states at the Fermi level are averaged over about 0.1 eV. Its bands overlap so little that this average may be what gives it most of them, so they and the Sommerfeld coefficient are only rough.", "Through its 8 S, Y shares faces with 2 Mn, edges with 4 Y and 4 Mn, and corners with 6 Y and 2 Mn. Through its 6 S, Mn shares faces with 2 Y, edges with 4 Y, and corners with 2 Y and 6 Mn (Mn–S–Mn 139 to 141°).", "The formation energy is relative to hcp Y (ferromagnetic in r²SCAN, unlike the real metal; the moments lower that metal by about 40 meV per Y atom), antiferromagnetic δ-Mn (lower in r²SCAN than its usual form) and orthorhombic S₈.", "The Y₂S₃ in the mixture lies 9 meV per atom below a measured form, which is in space group P2_1/m (COD 4030479).", "The MnS in the mixture lies 45 meV per atom below its usual form, which is in space group Fm-3m (COD 9008675).", "The relaxed crystal is itself among the listed phases, one from Alexandria.", "The gap depends on the magnetic order: on the k-points of the final runs in r²SCAN, an order with opposed spins at +9.5 meV per Mn has a gap of about 0.3 eV, where the given order has none.", "It has no gap, as the valence and conduction bands overlap, by at least 0.07 eV.", "Its bands, in r²SCAN, touch or overlap only slightly, and that functional can close a real gap."]}, "run_times": {"relaxation_and_ground_state": ["The learned potential PET-OMat, first guess at the structure, which DFT may not use (20 atoms): 8 s on 4 vCPUs (AMD EPYC).", "r²SCAN single point, 24 runs (spin-polarised): from 12 s (20 atoms, 24 k-points) to 9.2 min (40 atoms, 75 k-points, light settings) on 4 vCPUs, summing to 57 min.", "r²SCAN single point, 5 runs (spin-polarised): from 3 s (20 atoms, 216 k-points, light settings) to 7 s (80 atoms, 54 k-points, light settings) on one H100 GPU, summing to 22 s.", "r²SCAN single point (80 atoms, 64 k-points, spin-polarised): 4.8 min on 16 vCPUs (Intel Xeon).", "r²SCAN relaxation (20 atoms, 96 k-points, spin-polarised, 6 steps): 4 s on one H100 GPU.", "r²SCAN relaxation, 3 runs (spin-polarised): from 55 s (20 atoms, 48 k-points, 6 steps) to 3.0 min (40 atoms, 24 k-points, 5 steps) on 4 vCPUs (Intel Xeon 6975P-C), summing to 5.3 min.", "r²SCAN relaxation, 2 runs (spin-polarised): 1.8 min (40 atoms, 48 k-points, 6 steps) and 2.0 min (80 atoms, 12 k-points, 5 steps) on 16 vCPUs.", "r²SCAN single point with band energies (20 atoms, 256 k-points, bands at 135 k-points, spin-polarised): 4 s on one H100 GPU.", "r²SCAN single point with band energies, 2 runs (20 atoms, 256 k-points, spin-polarised): 2.1 min (bands at 30 k-points) and 4.3 min (bands at 29 k-points) on 4 vCPUs (Intel Xeon).", "r²SCAN single point with band energies (20 atoms, 256 k-points, bands at 17 k-points, spin-polarised): 26 s on 16 vCPUs (AMD EPYC).", "Together these used 7.0 vCPU-hours and 31 s of an H100."]}}